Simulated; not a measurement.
{"formula": "BiIn3S4", "space_group": "Cc", "property": "Seebeck coefficient against doping and temperature", "of": {"carriers": "electrons"}, "method": {"name": "Boltzmann equation at a constant relaxation time, on HSE06's bands with spin–orbit coupling, as our own script fitted them to its levels and r²SCAN's", "program": "The DFT code and BoltzTraP2 26.3.1", "known_error": "In our tests on 16 doped crystals with gaps under 1 eV in r²SCAN, it missed 66 measured coefficients by 20 μV/K in the median, and nine in ten by under 70."}, "notes": ["BoltzTraP2 interpolated the bands from 215 k-points that symmetry leaves distinct, and misses further points near the edges by about 2 meV.", "Each mass is that of one parabolic band with as many electrons and the same conductivity or Seebeck coefficient. Those are of the electrons alone, and count the undoped crystal's own among them.", "The values without an axis are for grains of all orientations side by side. In so low a symmetry the axes are the conductivity's principal ones, which are found anew at each doping and temperature.", "While one sign of carrier conducts, the coefficient depends on how the relaxation time changes with energy, and not on its length. The second set of values has scattering in proportion to the density of states, which in doped crystals missed measurements by more, nearly always falling short, and sometimes had the wrong sign.", "The highest power factor is sought among the dopings of 10¹⁷ to 10²¹ per cm³ that give the coefficient the carriers' own sign, and leave the Fermi level within 0.5 eV of the gap.", "Doping only moves the Fermi level in the static crystal's bands, which is crude at 10²¹ per cm³. Phonon drag and polarons are left out, and whether the crystal can be so doped or so heated isn't calculated.", "The remaining notes are on the crystal's structure and ground state.", "With spin–orbit coupling a gap in r²SCAN+rVV10 is usually too narrow, so it needn't be nearer the real one than the gap without."], "caution": "Some of these results are doubtful; see the notes after them.", "structure": {"cell": {"a": 13.401, "b": 7.148, "c": 8.696, "beta": 102.54}, "sites": [["Bi", "4a", 0, 0.0901, 0], ["In", "4a", 0.0297, 0.3911, 0.7802], ["In", "4a", 0.278, 0.0822, 0.6333], ["In", "4a", 0.3022, 0.3843, 0.287], ["S", "4a", 0.1734, 0.3974, 0.6315], ["S", "4a", 0.1995, 0.0974, 0.3321], ["S", "4a", 0.3701, 0.2204, 0.0705], ["S", "4a", 0.453, 0.2276, 0.7365]], "relaxed_in": "r²SCAN+rVV10", "starting_structure": "a calculated one from the Alexandria database"}, "values": {"net_doping_per_cm3": [1e+18, 1e+19, 1e+20, 1e+21], "seebeck_coefficient_microvolt_per_K": {"300 K": [-340, -155, -43, null], "600 K": [-428, -235, -85, null], "900 K": [-482, -290, -125, null]}, "seebeck_coefficient_with_scattering_by_density_of_states_microvolt_per_K": {"300 K": [-295, -115, -16, null], "600 K": [-374, -182, -35, null], "900 K": [-421, -228, -58, null]}, "seebeck_coefficient_by_axis_microvolt_per_K": {"best conducting": {"300 K": [-341, -155, -42, null], "600 K": [-427, -234, -82, null], "900 K": [-479, -287, -119, null]}, "second": {"300 K": [-336, -153, -45, null], "600 K": [-428, -236, -91, null], "900 K": [-486, -297, -138, null]}, "third": {"300 K": [-343, -157, -44, null], "600 K": [-430, -237, -84, null], "900 K": [-482, -291, -122, null]}}, "conductivity_over_relaxation_time_1e18_per_ohm_m_s": {"300 K": [0.089, 0.9, 7.5, null], "600 K": [0.086, 0.85, 7.2, null], "900 K": [0.079, 0.77, 6.5, null]}, "conductivity_over_relaxation_time_by_axis_1e18_per_ohm_m_s": {"best conducting": {"300 K": [0.13, 1.3, 11, null], "600 K": [0.13, 1.2, 10, null], "900 K": [0.12, 1.1, 9.2, null]}, "second": {"300 K": [0.071, 0.71, 5.9, null], "600 K": [0.067, 0.66, 5.7, null], "900 K": [0.063, 0.61, 5.3, null]}, "third": {"300 K": [0.065, 0.67, 5.8, null], "600 K": [0.064, 0.63, 5.5, null], "900 K": [0.059, 0.58, 4.9, null]}}, "undoped_seebeck_coefficient_microvolt_per_K": {"600 K": -715, "900 K": -528}, "undoped_seebeck_coefficient_with_scattering_by_density_of_states_microvolt_per_K": {"600 K": -889, "900 K": -590}, "undoped_seebeck_coefficient_by_axis_microvolt_per_K": {"best conducting": {"600 K": -755, "900 K": -550}, "second": {"600 K": -629, "900 K": -477}, "third": {"600 K": -734, "900 K": -540}}, "undoped_conductivity_over_relaxation_time_1e18_per_ohm_m_s": {"600 K": 0.0002, "900 K": 0.011}, "undoped_conductivity_over_relaxation_time_by_axis_1e18_per_ohm_m_s": {"best conducting": {"600 K": 0.00028, "900 K": 0.016}, "second": {"600 K": 0.00016, "900 K": 0.0091}, "third": {"600 K": 0.00015, "900 K": 0.0082}}, "undoped_carriers_of_each_sign_per_cm3": {"600 K": 2000000000000000.0, "900 K": 1.3e+17}, "fermi_level_above_the_conduction_band_bottom_eV": {"300 K": [-0.04, 0.04, 0.24, null], "600 K": [-0.13, 0.0, 0.22, null], "900 K": [-0.25, -0.06, 0.19, null]}, "conductivity_mass_in_electron_masses": {"300 K": [0.32, 0.31, 0.37, null], "600 K": [0.33, 0.33, 0.39, null], "900 K": [0.36, 0.37, 0.43, null]}, "seebeck_mass_in_electron_masses": {"300 K": [0.3, 0.3, 0.31, null], "600 K": [0.3, 0.3, 0.32, null], "900 K": [0.31, 0.31, 0.34, null]}, "highest_power_factor_over_relaxation_time_1e10_W_per_m_K2_s": {"300 K": 2.2, "600 K": 5.8, "900 K": 10}, "doping_at_that_power_factor_per_cm3": {"300 K": 1e+19, "600 K": 4e+19, "900 K": 8e+19}, "seebeck_coefficient_at_that_power_factor_microvolt_per_K": {"300 K": -141, "600 K": -137, "900 K": -140}, "gap_of_these_bands_eV": 1.05}, "ground_state": {"method": "r²SCAN+rVV10", "program": "dft", "energy_above_hull_meV_per_atom": 118, "magnetic_order": "none"}, "notes_on_the_results": {"notes": ["The bands are r²SCAN's, corrected by a fit to HSE06's own levels at 36 k-points. Near the edges the fit misses a point that is left out of it by about 3 meV, on average.", "The bands have a gap of 1.05 eV, against a gap of 0.78 eV in r²SCAN with spin–orbit coupling.", "Within 0.3 eV of their bottom, the conduction bands have minima at Γ (one valley).", "The undoped values hang on the gap, and the coefficient above all on the assumption that electrons and holes have the same relaxation time. At 600 K they hold only for a perfect crystal, since a real one's defects can outnumber so few carriers. At 600 K the coefficient can be tens of μV/K off, since the sums count no state over 18 kT from the Fermi level. At 300 K the gap is too wide for the sums to give them.", "A null Seebeck coefficient at one doping is where the Fermi level would lie over 0.5 eV beyond the gap, which wasn't calculated.", "The remaining notes are on the crystal's structure and ground state.", "Spin–orbit coupling narrows the gap in r²SCAN+rVV10 little, if at all. In our tests on such compounds of Pb, Bi or Po, that gap was typically 20 to 30% narrower than HSE06's, which may itself be too wide."]}, "run_times": {"this_property": ["r²SCAN single point, 2 runs (16 atoms): 21 s (30 k-points) and 37 s (120 k-points) on 4 vCPUs (Intel Xeon).", "r²SCAN single point with band energies, 2 runs (16 atoms, 72 k-points): 43 s (bands at 105 k-points) and 47 s (bands at 22 k-points) on 4 vCPUs.", "r²SCAN+SOC single point with band energies, 7 runs (16 atoms, 48 k-points): from 28 s (bands at 12 k-points) to 1.7 min (bands at 63 k-points) on 16 vCPUs (AMD EPYC), summing to 7.0 min.", "Gaussian-process model of a hybrid's correction to the bands, 3 runs: 1 to 2 s each on 4 vCPUs (AMD EPYC), summing to 4 s.", "HSE06+SOC single point with band energies, 3 runs (16 atoms, 15 k-points, light settings): from 2.3 min (bands at 12 k-points) to 2.4 min (bands at 9 k-points) on 32 vCPUs (AMD EPYC), summing to 7.1 min.", "BoltzTraP2, band interpolation and Boltzmann transport (16 atoms, 12 bands, 215 irreducible k-points): 13 s on 4 vCPUs (AMD EPYC).", "BoltzTraP2, band interpolation and search for valleys (16 atoms, 12 bands, 215 irreducible k-points): 8 s on 4 vCPUs (AMD EPYC).", "Together these used 5.8 vCPU-hours."]}}